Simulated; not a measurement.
{"formula": "ZnTiO3", "space_group": "R-3", "property": "phonon spectrum", "method": {"name": "harmonic phonons by finite displacements in r²SCAN", "program": "The DFT code for the forces and phonopy 4.13 for the interpolation, with our own scripts for the force constants and sums", "known_error": "In our tests of r²SCAN on insulators without moments, the highest optical frequency at Γ, without any longitudinal shift, was typically 1.3% from the measured one (91 crystals) and the entropy at 298 K 1.2% (62), with nine in ten within about 6 and 4%, but one soft polar mode was 30% too low."}, "notes": ["The force constants are from frozen waves at 4 distinct wavevectors, on a superlattice that is at least 10 Å across.", "The LO–TO splitting is from Born charges and ε∞ found by perturbation theory with r²SCAN.", "The optical frequencies at Γ are without the shift of the longitudinal modes.", "The sums over the modes are given whether or not the crystal survives to each temperature, and leave out anharmonicity and thermal expansion.", "An instability between the calculated wavevectors could be missed, as could a weak one to a uniform strain.", "The Debye temperature is that of a Debye spectrum with the same mean frequency, and can lie far from the usual one, which rests on the sound waves.", "The dispersion's lines are in the reciprocal axes of the conventional cell, and run from Γ up to the wave that doubles the primitive cell. A point with * is interpolated, which is least sure for the lowest branches, and can make a real mode imaginary. At ζ = 0 the longitudinal modes have their shift for that direction.", "Wavevectors q are in the reciprocal axes of the conventional cell.", "The remaining notes are on the crystal's structure and ground state.", "In a wide-gap oxide of Ti, V, Nb, Ta, Mo or W, the gap in r²SCAN is typically 0 to 15% below the measured edge of absorption, by our tests."], "caution": "The crystal's structure or ground state is in some doubt; see the notes after the results.", "values": {"has_imaginary_modes": false, "highest_frequency_cm-1": 765, "optical_frequencies_at_gamma_cm-1": [138, 178, 178, 185, 196, 196, 231, 264, 264, 285, 285, 335, 335, 387, 391, 418, 418, 468, 468, 476, 505, 516, 516, 617, 617, 681, 704], "highest_longitudinal_frequency_at_gamma_cm-1": 765, "frequencies_at_zone_boundary_cm-1": {"q = (0, 0, 3/2)": [88, 88, 124, 124, 131, 189, 214, 214, 224, 231, 270, 270, 308, 308, 359, 359, 370, 370, 373, 393, 479, 479, 494, 568, 568, 574, 574, 610, 688, 759], "q = (0, 1/2, 1)": [100, 127, 127, 132, 148, 162, 170, 207, 221, 252, 281, 286, 298, 325, 327, 341, 367, 369, 400, 407, 450, 459, 498, 516, 576, 600, 622, 669, 707, 725], "q = (1/2, 0, 1/2)": [105, 110, 118, 128, 139, 154, 185, 216, 218, 266, 276, 284, 300, 315, 320, 332, 361, 389, 416, 429, 437, 458, 462, 516, 554, 571, 650, 675, 703, 754]}, "dispersion_cm-1": {"(ζ, 0, 0)": {"ζ = 0": [0, 0, 0, 138, 178, 178, 185, 196, 206, 231, 264, 264, 285, 335, 335, 349, 387, 391, 418, 468, 468, 472, 476, 505, 516, 617, 617, 681, 704, 765], "ζ = 3/4*": [82, 116, 121, 132, 154, 177, 186, 205, 223, 236, 269, 276, 297, 331, 336, 339, 366, 377, 405, 428, 451, 469, 497, 532, 551, 574, 624, 645, 696, 752], "ζ = 3/2": [100, 127, 127, 132, 148, 162, 170, 207, 221, 252, 281, 286, 298, 325, 327, 341, 367, 369, 400, 407, 450, 459, 498, 516, 576, 600, 622, 669, 707, 725]}, "(ζ, ζ, 0)": {"ζ = 0": [0, 0, 0, 138, 178, 178, 185, 196, 206, 231, 264, 264, 285, 335, 335, 349, 387, 391, 418, 468, 468, 472, 476, 505, 516, 617, 617, 681, 704, 765], "ζ = 1/3*": [101, 121, 122, 139, 146, 157, 172, 202, 214, 265, 291, 301, 313, 317, 327, 344, 355, 361, 386, 414, 448, 468, 473, 495, 567, 590, 647, 682, 714, 726], "ζ = 1/2": [100, 127, 127, 132, 148, 162, 170, 207, 221, 252, 281, 286, 298, 325, 327, 341, 367, 369, 400, 407, 450, 459, 498, 516, 576, 600, 622, 669, 707, 725]}, "(0, 0, ζ)": {"ζ = 0": [0, 0, 0, 138, 178, 178, 196, 196, 231, 264, 264, 285, 285, 286, 335, 335, 391, 401, 418, 418, 468, 468, 476, 516, 516, 606, 617, 617, 704, 748], "ζ = 3/4*": [56, 56, 124, 139, 150, 150, 208, 208, 216, 263, 263, 272, 302, 302, 341, 341, 382, 397, 398, 398, 476, 476, 486, 533, 533, 604, 604, 608, 695, 755], "ζ = 3/2": [88, 88, 124, 124, 131, 189, 214, 214, 224, 231, 270, 270, 308, 308, 359, 359, 370, 370, 373, 393, 479, 479, 494, 568, 568, 574, 574, 610, 688, 759]}}, "density_of_states": {"bin_width_cm-1": 40, "percent_of_modes": [0, 1, 5, 11, 7, 7, 6, 7, 10, 8, 5, 8, 5, 2, 5, 3, 3, 4, 3, 0]}, "mean_frequency_cm-1": 361, "mean_frequency_by_element_cm-1": {"Zn": 167, "Ti": 322, "O": 439}, "debye_temperature_of_the_mean_frequency_K": 693, "widest_gap_cm-1": 0, "zero_point_energy_meV_per_atom": 67.2, "vibrational_free_energy_meV_per_atom": {"50 K": 67, "100 K": 66, "200 K": 58, "298 K": 43, "600 K": -40, "1000 K": -205}, "vibrational_entropy_J_per_K_mol_atoms": {"50 K": 0.9, "100 K": 3.9, "200 K": 11.5, "298 K": 18.4, "600 K": 33.3, "1000 K": 45.5}, "isochoric_heat_capacity_J_per_K_mol_atoms": {"50 K": 2.3, "100 K": 7.2, "200 K": 14.9, "298 K": 19.0, "600 K": 23.1, "1000 K": 24.3}, "isochoric_specific_heat_at_298_K_J_per_g_K": 0.59, "mean_on_site_force_constant_N_per_m": {"Zn": 131, "Ti": 374, "O": 207}, "rms_displacement_along_one_axis_at_298_K_Å": {"Zn": 0.081, "Ti": 0.067, "O": 0.076}, "rms_displacement_along_one_axis_at_0_K_Å": {"Zn": 0.042, "Ti": 0.039, "O": 0.054}, "rms_displacement_by_axis_at_298_K_Å": {"Zn": {"c": 0.086, "perpendicular to c": 0.078}, "Ti": {"c": 0.069, "perpendicular to c": 0.066}, "O": {"c": 0.081, "perpendicular to c": 0.074}}}, "measured": ["Measured: standard entropy 95 J/(mol K) (298 K)."], "structure": {"cell": {"a": 5.071, "c": 13.872}, "sites": [["Zn", "6c", 0, 0, 0.1393], ["Ti", "6c", 0, 0, 0.3541], ["O", "18f", 0.0164, 0.3702, 0.9209]], "relaxed_in": "r²SCAN", "starting_structure": "a calculated one from the Materials Project"}, "ground_state": {"method": "r²SCAN", "program": "dft", "energy_above_hull_meV_per_atom": 9, "magnetic_order": "none"}, "notes_on_the_results": {"notes": ["The zone's boundary is listed only where a wave doubles the cell. The softest mode there has 42% of its kinetic energy on Ti, 33% on O and 25% on Zn, and moves the atoms mostly perpendicular to c. Ti moves furthest.", "The spectrum has no gap wider than 6 cm⁻¹.", "The remaining notes are on the crystal's structure and ground state.", "Only estimates put some other structures of this formula higher, so one may still be lower. They rest partly on a stored DFT result in the DFT code's r²SCAN, and partly on structures that a learned potential relaxed, and DFT didn't."]}, "run_times": {"this_property": ["r²SCAN single point, 48 runs: from 6 s (10 atoms, 128 k-points) to 63 s (20 atoms, 64 k-points) on 4 vCPUs, summing to 29 min.", "r²SCAN DFPT permittivity and Born charges with their ground state (10 atoms, 98 k-points, 128-point k-mesh for the field's response in a reduced basis): 45 s on 16 vCPUs (AMD EPYC).", "phonopy, phonon spectrum and thermal properties from given force constants (10 atoms): 5 s on 4 vCPUs (AMD EPYC).", "phonopy, phonon density of states from given force constants (10 atoms): 3 s on 4 vCPUs (AMD EPYC).", "phonopy, phonon dispersion from given force constants (10 atoms): 1 s on 4 vCPUs (AMD EPYC).", "Together these used 2.1 vCPU-hours."]}}